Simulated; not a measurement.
{"formula": "MgZrCoRh", "space_group": "P4mm", "property": "Bader charges", "method": {"name": "r²SCAN, with Bader's analysis of the density", "program": "our DFT code", "known_error": "In our tests on over 100 crystals, our DFT code's and VASP's mean charges of an element differed by 0.01 e in the median, and by about 0.3 e at most, in perchlorates, where our DFT code's match a calculation with all the electrons."}, "notes": ["A Bader charge is not an oxidation state: in a salt it's usually smaller, and in an alloy it also counts how the atoms share the space.", "Our own script averages the atoms' charges, and gives any maximum of the density on a bond between two like atoms of a non-metal or metalloid to those atoms.", "Electrons between the atoms, as in an electride, count as an atom's unless the density has a maximum there.", "The remaining notes are on the crystal's structure and ground state.", "r²SCAN puts the magnetic metals Cr, Fe and Co too low in energy beside many of their compounds, so one that has been made can seem unstable, most of all where that element is among its competing phases.", "r²SCAN can give a metal moments that are too large, or that the real one lacks, and can choose the wrong order."], "values": {"mean_charges_e": {"Mg": 1.56, "Zr": 1.48, "Co": -1.36, "Rh": -1.69}, "mean_basin_volumes_Å3": {"Mg": 5.6, "Zr": 13.3, "Co": 20.5, "Rh": 23.9}}, "structure": {"cell": {"a": 3.202, "c": 6.175}, "sites": [["Mg", "1a", 0, 0, 0], ["Zr", "1a", 0, 0, 0.4899], ["Co", "1b", 0.5, 0.5, 0.2507], ["Rh", "1b", 0.5, 0.5, 0.7446]], "relaxed_in": "r²SCAN", "starting_structure": "a calculated one from the Alexandria database"}, "ground_state": {"method": "r²SCAN", "program": "our DFT code", "energy_above_hull_meV_per_atom": 76, "magnetic_order": "antiferromagnetic"}, "run_times": {"this_property": ["Our DFT code, r²SCAN single point with Bader charges (8 atoms, 1,734 k-points, spin-polarised): 75 s on 16 vCPUs (Intel Xeon)."]}}